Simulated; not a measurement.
{"formula": "Ba2SnTaO6", "space_group": "I4/m", "property": "Bader charges", "method": {"name": "r²SCAN, with Bader's analysis of the density", "program": "our DFT code", "known_error": "In our tests on over 100 crystals, our DFT code's and VASP's mean charges of an element differed by 0.01 e in the median, and by about 0.3 e at most, in perchlorates, where our DFT code's match a calculation with all the electrons."}, "notes": ["A Bader charge is not an oxidation state: in a salt it's usually smaller, and in an alloy it also counts how the atoms share the space.", "Our own script averages the atoms' charges, and gives any maximum of the density on a bond between two like atoms of a non-metal or metalloid to those atoms.", "Electrons between the atoms, as in an electride, count as an atom's unless the density has a maximum there.", "The values leave out spin–orbit coupling."], "values": {"mean_charges_e": {"Ba": 1.6, "Sn": 1.98, "Ta": 2.94, "O": -1.35}, "mean_basin_volumes_Å3": {"Ba": 22.6, "Sn": 13.1, "Ta": 9.0, "O": 13.7}}, "structure": {"cell": {"a": 5.94, "c": 8.459}, "sites": [["Ba", "4d", 0, 0.5, 0.25], ["Sn", "2a", 0, 0, 0], ["Ta", "2b", 0, 0, 0.5], ["O", "4e", 0, 0, 0.2642], ["O", "8h", 0.2365, 0.2919, 0]], "relaxed_in": "r²SCAN", "starting_structure": "a calculated one from the Alexandria database"}, "ground_state": {"method": "r²SCAN", "program": "our DFT code", "energy_above_hull_meV_per_atom": 136, "magnetic_order": "none"}, "run_times": {"this_property": ["Our DFT code, r²SCAN single point with Bader charges (10 atoms, 576 k-points): 24 s on 4 vCPUs (AMD EPYC)."]}}